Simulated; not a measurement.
{"formula": "Cs2TeI6", "space_group": "Fm-3m", "property": "relaxed structure and ground state", "method": {"name": "revPBE", "program": "dft", "in_general": "The crystal is relaxed with density functional theory in a plane-wave PAW code, using revPBE, a GGA functional, with spin. DFT starts from a learned potential's guess (PET-MAD or PET-OMat) where that lies near the starting structure, and from the starting structure too where the guess goes far. A few collinear magnetic orders are tried wherever a moment survives, and the relaxation keeps the starting symmetry unless such an order lowers it. All this is at 0 K, for perfectly ordered crystals, without zero-point energy, spin–orbit coupling, a Hubbard U or long-range dispersion forces.", "caveats": ["Spin–orbit coupling, which is left out, may narrow this gap. In our tests on 207 iodides, pooled over methods from PBE and r²SCAN to hybrids and G₀W₀, it took 0.2 eV off the gap in the median, and up to 0.5."]}, "values": {"volume_Å3_per_atom": 56.7, "density_g_per_cm3": 3.76, "formation_energy_eV_per_atom": -0.823, "band_gap_eV": 1.74, "least_direct_gap_eV": 1.92, "magnetic_order": "none"}, "structure": {"cell": {"a": 12.685}, "sites": [["Cs", "8c", 0.25, 0.25, 0.25], ["Te", "4a", 0, 0, 0], ["I", "24e", 0.2363, 0, 0]], "relaxed_in": "revPBE", "starting_structure": "a calculated one from the Materials Project", "before_relaxation": {"space_group": "Fm-3m", "cell": {"a": 11.865}, "sites": [["Cs", "8c", 0.25, 0.25, 0.25], ["Te", "4a", 0, 0, 0], ["I", "24e", 0.2493, 0, 0]]}}, "measured": ["Measured at an unlisted temperature: a = 11.700 Å (Manojlovic, Bulletin of the Institute of Nuclear Sciences Boris Kidrich 6, 149, 1956; COD 1534979). The relaxed volume is 27.4% larger. Only the cell is compared, since that entry's coordinates are uncertain."], "notes_on_the_results": {"notes": ["Relaxed Cs₂TeI₆: space group Fm-3m, 9 atoms in the primitive cell, 56.70 Å³ per atom, 3.76 g/cm³", "Neighbours: Cs has 12 I at 4.49 Å [CsI₁₂ cuboctahedron]. Te has 6 I at 3.00 Å [TeI₆ octahedron]. I has 1 Te at 3.00 Å and 4 Cs at 4.49 Å.", "Formation energy: −0.823 eV per atom, from bcc Cs (space group Im-3m), trigonal Te (space group P3_121) and solid I₂ (space group Cmce).", "Magnetism: no moments survive from a start with parallel spins.", "Band gap (revPBE): 1.74 eV, indirect, from Γ to L. The least direct gap is 1.92 eV, at L. Spin–orbit coupling, which is left out, may narrow this gap. In our tests on 207 iodides, pooled over methods from PBE and r²SCAN to hybrids and G₀W₀, it took 0.2 eV off the gap in the median, and up to 0.5."]}, "run_times": {"this_calculation": ["revPBE single point (9 atoms, 3×3×3 k-mesh, spin-polarised): 7 s on 4 vCPUs (Intel Xeon).", "revPBE relaxation, 3 runs (9 atoms): from 18 s (3×3×3 k-mesh, 2 steps) to 30 s (3×3×3 k-mesh, 6 steps) on 4 vCPUs (Intel Xeon), summing to 75 s.", "revPBE single point with band energies, 2 runs (9 atoms, 3×3×3 k-mesh): 11 s (bands at 13 k-points) and 13 s (bands at 22 k-points) on 4 vCPUs (Intel Xeon).", "Together these used 7.1 vCPU-minutes."]}}